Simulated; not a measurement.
{"material": "amorphous Al₀.₆Si₀.₄O₁.₂₄N₀.₃₁ on GaN", "family": "amorphous insulators on GaN and silicon carbide", "design": {"channel": "GaN", "host": "Al", "guest": "Si", "share": 0.4, "nitrogen": 0.2}, "what": "one cell of amorphous Al₀.₆Si₀.₄O₁.₂₄N₀.₃₁", "formula": "Al29N15O59Si19", "method": "Quenched from the melt with the learned potential PET-MAD, which also gave the vibrations, and relaxed with its cell in r²SCAN (our DFT code). The gap with vibrations is from one snapshot, so its difference from the gap at rest is noisy. A gap is at Γ. It passes over one filled level for every 20 anions, and up to as many empty ones that are spread over fewer than ten atoms. The optical permittivity is from r²SCAN in VASP.", "check_against_measurements": {"summary": "Barriers for holes were compared with 18 photoemission values from three groups, mostly of simple oxides on GaN. A change of insulator within one group's values was 0.63 eV off, against 1.03 eV for predicting no change, but among the metal oxides alone it was hardly better than predicting no change. Barriers for electrons failed the same check (1.6 eV off, no better than no change), and oxynitrides, the interface's own dipole and the other properties are unchecked.", "properties": {"barrier for holes": {"bar": "missed, with an error in a change of 0.63 eV, where 0.5 was allowed and predicting no change gives 1.03", "least_change_taken_as_resolved": "0.65 eV"}}, "failed": {"barrier for electrons": "an error in a change of 1.63 eV, against a bar of 0.50 and 1.60 for predicting no change"}}, "known_limit": "Against 12 measured cases on GaN and SiC, ten of this method's conduction edges were within about 0.8 eV, as often high as low. MgO's was about 3 eV too low, and that of an oxide of Al and Ti 1.5 eV too high. So a change in the barrier for electrons between insulators was no better than predicting none.", "caveats": ["By our own rule, a cell is partly crystallised if its cations' strongest Bragg peak is over half a perfect crystal's. Glassy ones have 0.15 to 0.4 of it, and some lie between.", "The hybrid's gaps of these glasses can miss those of real films by about 2 eV either way. Silica's is 9.9 eV against a measured 8.9 (Afanas'ev and Stesmans, 2000), and MgO's barriers on GaN are 2.3 eV for holes and 0.1 for electrons, against a measured 1.2 and 2.8 (Supardan and colleagues, 2019)."], "quench_ps": 13.8, "partly_crystallised": false, "density_g_cm3": 2.69, "optical_permittivity_zz": 2.739, "gap_ev": {"r2scan": 3.711, "hse06": 4.672, "dielectric_dependent_pbe0": 6.476, "dielectric_dependent_pbe0_with_vibrations": 5.942}, "cations": {"Al": {"anions_around": 4.414, "median_bond_angstrom": 1.826}, "Si": {"anions_around": 3.947, "median_bond_angstrom": 1.655}}, "largest_force_left_ev_angstrom": 0.056, "structure_from_learned_potential": {"lattice_angstrom": [[11.514, 0.0, 0.0], [0.0, 11.514, 0.0], [0.0, 0.0, 11.514]], "sites_fractional": [["O", 0.4796, 0.8212, 0.305], ["O", 0.6792, 0.2554, 0.3126], ["N", 0.6904, 0.3795, 0.5012], ["O", 0.9086, 0.7057, 0.8948], ["Al", 0.7471, 0.2345, 0.4551], ["O", 0.8856, 0.6955, 0.2884], ["O", 0.8416, 0.312, 0.1026], ["Al", 0.5974, 0.3445, 0.621], ["Al", 0.7529, 0.6204, 0.2405], ["Si", 0.198, 0.2382, 0.6805], ["O", 0.5023, 0.4516, 0.68], ["O", 0.2133, 0.867, 0.6407], ["O", 0.4197, 0.9897, 0.4788], ["Al", 0.6994, 0.7948, 0.606], ["O", 0.9374, 0.6, 0.0909], ["Al", 0.0456, 0.4295, 0.7652], ["O", 0.6724, 0.744, 0.214], ["Si", 0.1342, 0.1911, 0.2348], ["O", 0.4149, 0.0574, 0.9726], ["Al", 0.8987, 0.7625, 0.4297], ["O", 0.7098, 0.4875, 0.1603], ["O", 0.7653, 0.8435, 0.4745], ["O", 0.0603, 0.4921, 0.631], ["Al", 0.7841, 0.4131, 0.786], ["O", 0.5356, 0.6366, 0.8224], ["N", 0.0194, 0.8757, 0.4477], ["Al", 0.2852, 0.0589, 0.0642], ["O", 0.8179, 0.912, 0.903], ["O", 0.506, 0.23, 0.5507], ["N", 0.0705, 0.1986, 0.6166], ["Al", 0.2827, 0.8231, 0.976], ["Al", 0.3163, 0.0822, 0.3575], ["O", 0.3019, 0.2151, 0.4406], ["O", 0.8896, 0.2139, 0.4764], ["Al", 0.558, 0.024, 0.0093], ["Si", 0.0081, 0.9905, 0.3529], ["O", 0.7287, 0.5144, 0.6886], ["N", 0.043, 0.5394, 0.8747], ["Al", 0.5521, 0.7726, 0.9723], ["O", 0.2853, 0.7526, 0.4541], ["Si", 0.5844, 0.9803, 0.7748], ["Si", 0.3251, 0.4362, 0.0294], ["N", 0.6323, 0.3321, 0.9878], ["O", 0.624, 0.6635, 0.5725], ["Si", 0.1286, 0.4256, 0.3406], ["O", 0.8724, 0.0988, 0.7806], ["Si", 0.7484, 0.4063, 0.0485], ["O", 0.6718, 0.0925, 0.4837], ["Al", 0.6029, 0.2371, 0.8601], ["O", 0.4792, 0.0579, 0.721], ["Al", 0.3921, 0.3814, 0.7667], ["Al", 0.3405, 0.0768, 0.8332], ["O", 0.2531, 0.5006, 0.3612], ["O", 0.2662, 0.937, 0.3253], ["O", 0.0425, 0.7157, 0.6713], ["N", 0.2481, 0.9107, 0.0944], ["Al", 0.7429, 0.546, 0.5226], ["Al", 0.21, 0.6527, 0.3638], ["O", 0.0604, 0.9513, 0.2261], ["O", 0.871, 0.0198, 0.3377], ["O", 0.6249, 0.9327, 0.6445], ["O", 0.9778, 0.24, 0.9218], ["O", 0.5516, 0.8844, 0.8675], ["O", 0.0684, 0.3523, 0.4397], ["Al", 0.6033, 0.1271, 0.2647], ["Si", 0.9245, 0.5653, 0.957], ["O", 0.1954, 0.3272, 0.2578], ["N", 0.1491, 0.7306, 0.2399], ["O", 0.3264, 0.6897, 0.7532], ["Si", 0.9245, 0.2103, 0.0514], ["Si", 0.0288, 0.2208, 0.4787], ["O", 0.263, 0.1277, 0.2065], ["Al", 0.1303, 0.2459, 0.9624], ["Al", 0.6378, 0.4075, 0.3491], ["Al", 0.014, 0.6459, 0.2135], ["N", 0.0554, 0.2004, 0.1155], ["O", 0.3164, 0.913, 0.8403], ["O", 0.2678, 0.1247, 0.7126], ["N", 0.8092, 0.4762, 0.9327], ["O", 0.4686, 0.1493, 0.3358], ["O", 0.5604, 0.8893, 0.0895], ["O", 0.696, 0.7266, 0.9679], ["Al", 0.9714, 0.211, 0.7539], ["Si", 0.8053, 0.0505, 0.8924], ["O", 0.8401, 0.0998, 0.0206], ["Al", 0.5275, 0.0581, 0.5658], ["Si", 0.5888, 0.8511, 0.2264], ["O", 0.3049, 0.5241, 0.1366], ["N", 0.4004, 0.7182, 0.9811], ["O", 0.453, 0.2607, 0.8369], ["Si", 0.0092, 0.6083, 0.5785], ["O", 0.1623, 0.7775, 0.8684], ["N", 0.6534, 0.0778, 0.8735], ["N", 0.0831, 0.1293, 0.3659], ["O", 0.6941, 0.5505, 0.3664], ["N", 0.4172, 0.3473, 0.1128], ["O", 0.7528, 0.7664, 0.7422], ["O", 0.1252, 0.2949, 0.7974], ["O", 0.2871, 0.3477, 0.6647], ["Al", 0.3772, 0.8609, 0.4049], ["Al", 0.5925, 0.5811, 0.6977], ["Al", 0.1364, 0.8027, 0.5282], ["Si", 0.4342, 0.255, 0.4282], ["N", 0.5701, 0.1406, 0.116], ["O", 0.0436, 0.5128, 0.2806], ["O", 0.3683, 0.4922, 0.8911], ["O", 0.6788, 0.2992, 0.7447], ["N", 0.8764, 0.6325, 0.5252], ["O", 0.9123, 0.3524, 0.7378], ["O", 0.1017, 0.6529, 0.477], ["Al", 0.7477, 0.9786, 0.407], ["Al", 0.0473, 0.6874, 0.8202], ["O", 0.2153, 0.3647, 0.9925], ["O", 0.2206, 0.1245, 0.9415], ["Al", 0.3416, 0.4194, 0.2462], ["Si", 0.5334, 0.2738, 0.0764], ["Si", 0.1786, 0.873, 0.2165], ["Si", 0.4016, 0.6356, 0.8632], ["Si", 0.7859, 0.7784, 0.8761], ["Si", 0.2546, 0.815, 0.759], ["O", 0.6458, 0.9744, 0.2858], ["O", 0.4667, 0.3787, 0.3581]]}, "structure_after_r2scan": {"lattice_angstrom": [[11.522, -0.246, 0.018], [-0.246, 11.365, -0.115], [0.018, -0.115, 11.649]], "sites_fractional": [["O", 0.4643, 0.818, 0.2889], ["O", 0.6705, 0.2506, 0.3226], ["N", 0.6931, 0.3783, 0.5068], ["O", 0.907, 0.7062, 0.8903], ["Al", 0.7504, 0.2356, 0.4574], ["O", 0.884, 0.6905, 0.2871], ["O", 0.8354, 0.3142, 0.0972], ["Al", 0.6003, 0.3465, 0.627], ["Al", 0.7447, 0.6197, 0.2437], ["Si", 0.1994, 0.2355, 0.6786], ["O", 0.5103, 0.4523, 0.6905], ["O", 0.2185, 0.8695, 0.6411], ["O", 0.4537, 0.962, 0.4948], ["Al", 0.7016, 0.7933, 0.609], ["O", 0.9516, 0.6012, 0.0822], ["Al", 0.0492, 0.4307, 0.7578], ["O", 0.6689, 0.7456, 0.2245], ["Si", 0.1265, 0.1965, 0.2257], ["O", 0.4187, 0.0673, 0.9732], ["Al", 0.8986, 0.7608, 0.4288], ["O", 0.7142, 0.4977, 0.1485], ["O", 0.767, 0.8423, 0.4783], ["O", 0.0595, 0.4933, 0.6257], ["Al", 0.7889, 0.4087, 0.7824], ["O", 0.5319, 0.6425, 0.8264], ["N", 0.023, 0.876, 0.4482], ["Al", 0.2858, 0.0657, 0.0592], ["O", 0.8119, 0.9089, 0.8887], ["O", 0.5073, 0.2264, 0.5532], ["N", 0.0714, 0.1963, 0.6118], ["Al", 0.2827, 0.8273, 0.9727], ["Al", 0.2768, 0.0977, 0.3485], ["O", 0.2939, 0.2151, 0.4521], ["O", 0.8945, 0.2167, 0.4647], ["Al", 0.5576, 0.0236, 0.0135], ["Si", 0.0096, 0.9842, 0.3507], ["O", 0.7337, 0.51, 0.6904], ["N", 0.0439, 0.544, 0.865], ["Al", 0.5495, 0.7683, 0.9711], ["O", 0.2836, 0.7613, 0.4517], ["Si", 0.5872, 0.979, 0.7818], ["Si", 0.3287, 0.438, 0.0334], ["N", 0.6252, 0.3314, 0.9878], ["O", 0.6272, 0.6561, 0.5739], ["Si", 0.1313, 0.4296, 0.3389], ["O", 0.8726, 0.0966, 0.7786], ["Si", 0.7463, 0.4092, 0.0431], ["O", 0.6814, 0.0911, 0.4918], ["Al", 0.5972, 0.2349, 0.86], ["O", 0.4898, 0.0589, 0.724], ["Al", 0.3951, 0.3812, 0.7687], ["Al", 0.3488, 0.0925, 0.8326], ["O", 0.257, 0.5072, 0.3586], ["O", 0.2677, 0.9441, 0.3264], ["O", 0.0417, 0.7193, 0.6664], ["N", 0.2483, 0.9151, 0.0922], ["Al", 0.7402, 0.5445, 0.5233], ["Al", 0.2108, 0.6581, 0.3611], ["O", 0.0626, 0.9471, 0.2254], ["O", 0.8735, 0.0096, 0.3358], ["O", 0.6399, 0.9312, 0.6588], ["O", 0.9758, 0.2466, 0.9206], ["O", 0.549, 0.8848, 0.8737], ["O", 0.0772, 0.355, 0.4399], ["Al", 0.5884, 0.1218, 0.2727], ["Si", 0.9294, 0.5651, 0.9516], ["O", 0.1957, 0.3303, 0.2563], ["N", 0.1506, 0.7299, 0.2383], ["O", 0.3241, 0.691, 0.7531], ["Si", 0.9192, 0.2152, 0.0469], ["Si", 0.0332, 0.2225, 0.4762], ["O", 0.2529, 0.1345, 0.1981], ["Al", 0.1281, 0.2502, 0.96], ["Al", 0.6279, 0.3992, 0.3641], ["Al", 0.0133, 0.6425, 0.2126], ["N", 0.0471, 0.205, 0.1118], ["O", 0.3216, 0.9207, 0.8405], ["O", 0.2675, 0.124, 0.7137], ["N", 0.8114, 0.4733, 0.9274], ["O", 0.4514, 0.1381, 0.3425], ["O", 0.5639, 0.8877, 0.0901], ["O", 0.6934, 0.7242, 0.9724], ["Al", 0.9742, 0.2094, 0.7507], ["Si", 0.8036, 0.0495, 0.8893], ["O", 0.8418, 0.0951, 0.0171], ["Al", 0.5431, 0.0531, 0.5737], ["Si", 0.5832, 0.8494, 0.2256], ["O", 0.3206, 0.5286, 0.1411], ["N", 0.3937, 0.72, 0.9797], ["O", 0.4454, 0.2537, 0.8349], ["Si", 0.0089, 0.6081, 0.5737], ["O", 0.1621, 0.7839, 0.864], ["N", 0.6549, 0.0802, 0.8799], ["N", 0.0907, 0.1292, 0.3611], ["O", 0.687, 0.5438, 0.3656], ["N", 0.4133, 0.3425, 0.1134], ["O", 0.7358, 0.7429, 0.7467], ["O", 0.1241, 0.2936, 0.794], ["O", 0.2893, 0.3498, 0.6663], ["Al", 0.3817, 0.8683, 0.4016], ["Al", 0.609, 0.5906, 0.7109], ["Al", 0.1409, 0.8056, 0.5271], ["Si", 0.4294, 0.2455, 0.437], ["N", 0.5676, 0.141, 0.125], ["O", 0.0438, 0.5093, 0.2784], ["O", 0.3691, 0.49, 0.8923], ["O", 0.6774, 0.2932, 0.7461], ["N", 0.8767, 0.6304, 0.522], ["O", 0.9144, 0.3481, 0.7322], ["O", 0.1014, 0.6528, 0.4729], ["Al", 0.7478, 0.9757, 0.4078], ["Al", 0.0456, 0.6929, 0.8129], ["O", 0.2098, 0.3743, 0.9985], ["O", 0.2233, 0.1337, 0.9416], ["Al", 0.3454, 0.4207, 0.2477], ["Si", 0.5303, 0.271, 0.0806], ["Si", 0.1816, 0.8732, 0.2138], ["Si", 0.396, 0.6373, 0.8617], ["Si", 0.7815, 0.7703, 0.8764], ["Si", 0.2586, 0.8202, 0.7578], ["O", 0.6403, 0.9738, 0.2925], ["O", 0.4634, 0.371, 0.3648]]}, "run_times": ["r²SCAN and HSE06 on the channel's crystal in our DFT code (4 atoms): 11 s on 16 vCPUs (Intel Xeon).", "melt, quench and vibrations of the glass with PET-MAD, 6 runs (122 atoms): 1,473 to 1,569 s each on 4 vCPUs (Intel Xeon).", "r²SCAN relaxation of the glass in our DFT code, 6 runs (122 atoms): 117 to 403 s each on 16 vCPUs (AMD EPYC, Intel Xeon).", "levels of the glass in our DFT code, once with HSE06 and twice with dielectric-dependent PBE0, 6 runs (122 atoms): 204 to 504 s each on 16 vCPUs (Intel Xeon).", "melt and quench of the insulator on the channel with PET-MAD, 10 runs (311 atoms): 795 to 2,153 s each on 16 vCPUs (AMD EPYC, Intel Xeon).", "r²SCAN relaxation of the stack in our DFT code, 10 runs (401 atoms): 369 to 894 s each on 16 vCPUs (AMD EPYC, Intel Xeon)."]}